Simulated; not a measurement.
{"material": "amorphous La₁O₁.₂₉N₀.₁₄ on monolayer MoS₂", "family": "amorphous insulators on monolayer channels", "design": {"channel": "MoS2", "host": "La", "guest": null, "share": 0.2, "nitrogen": 0.1}, "what": "one periodic stack of amorphous La₁O₁.₂₉N₀.₁₄ and monolayer MoS₂, with two interfaces", "formula": "La40Mo12H8N6O55S24", "method": "A stack is periodic, with one perfect trigonal prismatic sheet of 12 formula units between the two faces of a film of the insulator. The film was melted and quenched alone by the learned potential PET-MAD, with every mass set to 25 u, and four hydrogens on each face, which extra anions balance (two H₂O in an oxide). Restraints kept it within 21 Å, the anions apart, and each hydrogen on an anion near its face. That potential, with D3's dispersion, laid the sheet on the film and set the stack's height. Then r²SCAN+rVV10 relaxed its atoms for up to about eight steps at Γ, and r²SCAN at one other k-point lined up the sheet and the film's middle by the potentials at their atoms. The insulator's edges are medians over 6 cells of the glass alone, which PET-MAD quenched and r²SCAN relaxed. They are from PBE0 with 1/ε∞ of exact exchange, in one snapshot of PET-MAD's zero-point and 300 K vibrations. The sheet is cut from the 2H crystal, as r²SCAN+rVV10 relaxes that. Its edges are the free sheet's in HSE06, each moved as spin–orbit coupling moves r²SCAN's. The code is our DFT code, but for the crystal, the spin–orbit shifts and the glass's ε∞, which are VASP's.", "check_against_measurements": {"summary": "This method failed its check, against 20 barriers for holes by photoemission on MoS₂ and WS₂ of one or more layers. A change of insulator was 1.31 eV off (root mean square), where 0.5 was allowed and predicting no change gives 1.28. The values were 1.0 eV off, and the worst, one each of TiO₂ and ZnO, 2.5 eV. Three changes of channel on silica were 0.95 eV off, against 0.57. Six conduction edges by internal photoemission were from 0.4 eV too low to 1.4 eV too high. These figures are from before hydrogen was tethered to the anions in the melt. The channel's gap, which the barrier for electrons subtracts, is unchecked, as are the density, the permittivity and the bonds.", "properties": {}}, "caveats": ["The barriers rest on the dipoles of the film's faces, which the potential and the assumed amount of hydrogen set, and the standard errors leave that out. The potential feels no long-range field, and nothing keeps a film unpolarised. So a stack's barriers are for the film's middle, between faces whose own can differ by 2 eV. An insulator that is grown on a sheet may meet it quite differently, and its screening of the sheet's gap isn't included.", "A stack has a gap if r²SCAN gives it over 0.3 eV at its one k-point. The others are averaged in, and the mean is unsound if they are the majority.", "By our own rule, a cell is partly crystallised if its cations' strongest Bragg peak is over half a perfect crystal's. Glassy ones have 0.15 to 0.4 of it, and some lie between.", "The hybrid's gaps of these glasses can miss those of real films by about 2 eV either way. Silica's is 9.9 eV against a measured 8.9 (Afanas'ev and Stesmans, 2000).", "The quick quench leaves defects in some films, such as molecules of water, or silicon with under four anions."], "this_stack": {"electron_barrier_ev": null, "hole_barrier_ev": null, "r2scan_gap_at_one_k_point_ev": 0.013}, "mean_of_all_stacks": {"electron_barrier_ev": null, "hole_barrier_ev": null, "percent_with_a_gap": 0.0}, "partly_crystallised": false, "strongest_bragg_peak_of_the_cations": 0.296, "closest_pair_across_without_hydrogen": {"atoms": "S–O", "angstrom": 2.96}, "hydrogens_on_no_anion": 0, "oxygens_with_two_or_more_hydrogens": 0, "quench_ps": 15.3, "structure_from_learned_potential": {"lattice_angstrom": [[11.0, 0.0, 0.0], [-5.5, 9.526, 0.0], [0.0, 0.0, 25.572]], "sites_fractional": [["Mo", 0.1713, 0.6733, 0.0577], ["S", 0.8393, 0.342, 0.9958], ["S", 0.8418, 0.3425, 0.1161], ["Mo", 0.3392, 0.007, 0.0586], ["S", 0.0056, 0.674, 0.9966], ["S", 0.0047, 0.673, 0.1185], ["Mo", 0.1703, 0.173, 0.0582], ["S", 0.8381, 0.8389, 0.9958], ["S", 0.8374, 0.8382, 0.1178], ["Mo", 0.3381, 0.5081, 0.0576], ["S", 0.0048, 0.1733, 0.9961], ["S", 0.0047, 0.1747, 0.118], ["Mo", 0.5006, 0.8372, 0.0573], ["S", 0.1732, 0.5086, 0.9963], ["S", 0.1721, 0.5074, 0.1185], ["Mo", 0.5058, 0.3415, 0.0582], ["S", 0.1722, 0.0047, 0.9994], ["S", 0.1705, 0.0063, 0.1192], ["Mo", 0.6715, 0.6736, 0.0574], ["S", 0.3378, 0.3398, 0.9975], ["S", 0.3382, 0.3415, 0.1188], ["Mo", 0.8395, 0.0059, 0.057], ["S", 0.5043, 0.673, 0.9963], ["S", 0.505, 0.6744, 0.1184], ["Mo", 0.6714, 0.1778, 0.0568], ["S", 0.3368, 0.8405, 0.9968], ["S", 0.3374, 0.8403, 0.119], ["Mo", 0.8391, 0.5084, 0.0571], ["S", 0.5031, 0.1748, 0.9966], ["S", 0.5061, 0.1753, 0.1193], ["Mo", 0.003, 0.8381, 0.058], ["S", 0.6715, 0.5071, 0.9969], ["S", 0.673, 0.5082, 0.1188], ["Mo", 0.0073, 0.3414, 0.0566], ["S", 0.669, 0.0076, 0.9986], ["S", 0.6694, 0.0082, 0.1151], ["La", 0.9387, 0.7721, 0.3654], ["La", 0.5351, 0.0527, 0.6212], ["La", 0.2829, 0.4142, 0.4717], ["O", 0.4478, 0.0954, 0.2665], ["O", 0.7485, 0.4562, 0.4875], ["O", 0.3826, 0.7921, 0.2503], ["O", 0.5351, 0.0238, 0.7189], ["O", 0.6725, 0.3254, 0.3262], ["O", 0.9615, 0.6265, 0.8164], ["N", 0.2662, 0.9244, 0.3547], ["O", 0.9447, 0.5612, 0.3959], ["La", 0.724, 0.435, 0.8099], ["La", 0.2955, 0.0752, 0.4857], ["La", 0.5883, 0.9958, 0.231], ["O", 0.6971, 0.9541, 0.8856], ["O", 0.7832, 0.2209, 0.831], ["La", 0.615, 0.5299, 0.5363], ["O", 0.3201, 0.0371, 0.6435], ["O", 0.6947, 0.0114, 0.3101], ["La", 0.9422, 0.263, 0.5799], ["O", 0.7694, 0.0716, 0.5143], ["La", 0.5377, 0.0732, 0.3638], ["La", 0.0982, 0.8296, 0.6251], ["O", 0.0362, 0.3392, 0.2559], ["O", 0.8001, 0.9948, 0.2123], ["O", 0.3323, 0.5378, 0.7103], ["O", 0.5666, 0.4534, 0.8697], ["La", 0.2287, 0.7291, 0.3966], ["O", 0.1251, 0.9736, 0.7791], ["La", 0.9112, 0.3891, 0.3381], ["N", 0.7083, 0.6301, 0.3405], ["O", 0.3385, 0.6006, 0.3593], ["La", 0.4579, 0.7812, 0.7248], ["La", 0.5333, 0.4994, 0.708], ["O", 0.9138, 0.088, 0.7584], ["O", 0.7099, 0.273, 0.5841], ["La", 0.9947, 0.5646, 0.5031], ["La", 0.2501, 0.1487, 0.3582], ["O", 0.4931, 0.1927, 0.8098], ["O", 0.5159, 0.7767, 0.8107], ["O", 0.9909, 0.3928, 0.7216], ["O", 0.7608, 0.2206, 0.4104], ["La", 0.6645, 0.2116, 0.4953], ["La", 0.4896, 0.974, 0.8433], ["La", 0.7556, 0.8856, 0.6235], ["N", 0.0234, 0.5133, 0.5898], ["O", 0.5987, 0.4876, 0.6247], ["O", 0.6585, 0.7634, 0.6966], ["La", 0.9311, 0.8628, 0.5047], ["N", 0.4514, 0.2046, 0.4115], ["O", 0.2901, 0.8387, 0.7916], ["La", 0.9309, 0.0868, 0.2873], ["O", 0.8716, 0.8576, 0.8388], ["La", 0.2563, 0.5819, 0.614], ["La", 0.2226, 0.8724, 0.268], ["O", 0.7781, 0.1019, 0.647], ["La", 0.2698, 0.5587, 0.2771], ["O", 0.6856, 0.6113, 0.7787], ["O", 0.2028, 0.3024, 0.82], ["N", 0.1526, 0.3264, 0.624], ["O", 0.0298, 0.3482, 0.4884], ["La", 0.5896, 0.7326, 0.3798], ["O", 0.3135, 0.6177, 0.5174], ["O", 0.7353, 0.2686, 0.229], ["La", 0.9366, 0.0914, 0.8453], ["O", 0.4822, 0.8712, 0.4201], ["La", 0.141, 0.2946, 0.7186], ["O", 0.5111, 0.8333, 0.6071], ["La", 0.5718, 0.3338, 0.2554], ["La", 0.0983, 0.6267, 0.7466], ["La", 0.8891, 0.8337, 0.7432], ["O", 0.1163, 0.0775, 0.8919], ["La", 0.7755, 0.189, 0.7316], ["La", 0.8141, 0.4789, 0.6396], ["La", 0.6382, 0.7003, 0.8566], ["O", 0.6973, 0.369, 0.7196], ["O", 0.1502, 0.1497, 0.4378], ["La", 0.9172, 0.1401, 0.4359], ["O", 0.1196, 0.6343, 0.3049], ["O", 0.3397, 0.3284, 0.2811], ["O", 0.8409, 0.8796, 0.417], ["O", 0.6954, 0.774, 0.5373], ["O", 0.4599, 0.019, 0.5285], ["O", 0.3318, 0.0019, 0.8877], ["O", 0.9557, 0.6801, 0.695], ["O", 0.3389, 0.2681, 0.7044], ["O", 0.243, 0.7433, 0.6739], ["O", 0.1225, 0.0103, 0.5546], ["O", 0.095, 0.8035, 0.4648], ["O", 0.5307, 0.5624, 0.4448], ["La", 0.65, 0.4438, 0.4025], ["La", 0.2848, 0.22, 0.6072], ["La", 0.3708, 0.2359, 0.8716], ["O", 0.9719, 0.929, 0.6586], ["O", 0.0141, 0.2453, 0.3556], ["La", 0.3405, 0.0658, 0.7369], ["O", 0.8981, 0.6853, 0.5611], ["N", 0.3836, 0.3166, 0.5247], ["O", 0.0565, 0.9694, 0.3034], ["La", 0.5216, 0.833, 0.512], ["La", 0.1035, 0.8526, 0.8539], ["H", 0.8327, 0.9839, 0.1787], ["H", 0.7791, 0.2986, 0.195], ["H", 0.2805, 0.2772, 0.2519], ["H", 0.9936, 0.3431, 0.2235], ["H", 0.2325, 0.3972, 0.8305], ["H", 0.7044, 0.9692, 0.923], ["H", 0.1033, 0.061, 0.929], ["H", 0.7789, 0.2309, 0.8683]]}, "structure_after_r2scan": {"lattice_angstrom": [[11.0, 0.0, 0.0], [-5.5, 9.526, 0.0], [0.0, 0.0, 25.572]], "sites_fractional": [["Mo", 0.2427, 0.712, 0.0591], ["S", 0.9095, 0.3799, 0.9987], ["S", 0.9073, 0.3795, 0.1203], ["Mo", 0.4062, 0.0423, 0.0587], ["S", 0.0745, 0.7108, 0.9981], ["S", 0.0752, 0.7114, 0.1201], ["Mo", 0.2391, 0.2108, 0.0606], ["S", 0.9056, 0.8757, 0.999], ["S", 0.9085, 0.8753, 0.1184], ["Mo", 0.407, 0.5447, 0.0598], ["S", 0.0753, 0.2138, 0.9993], ["S", 0.0738, 0.2099, 0.1211], ["Mo", 0.571, 0.8763, 0.0591], ["S", 0.2401, 0.5433, 0.9989], ["S", 0.241, 0.5452, 0.1209], ["Mo", 0.5754, 0.3808, 0.0589], ["S", 0.242, 0.0469, 0.9992], ["S", 0.2414, 0.0437, 0.1207], ["Mo", 0.7376, 0.7065, 0.0594], ["S", 0.405, 0.3766, 0.999], ["S", 0.4079, 0.3778, 0.1209], ["Mo", 0.9113, 0.0469, 0.0596], ["S", 0.5727, 0.71, 0.9984], ["S", 0.5735, 0.7115, 0.1205], ["Mo", 0.7417, 0.2144, 0.0589], ["S", 0.4071, 0.8776, 0.9975], ["S", 0.406, 0.8779, 0.1199], ["Mo", 0.9054, 0.5452, 0.0594], ["S", 0.5733, 0.2118, 0.9977], ["S", 0.5732, 0.2112, 0.1188], ["Mo", 0.0764, 0.8783, 0.059], ["S", 0.7404, 0.5441, 0.9977], ["S", 0.7399, 0.5436, 0.1208], ["Mo", 0.0744, 0.377, 0.0604], ["S", 0.7431, 0.0466, 0.0004], ["S", 0.7404, 0.0464, 0.1187], ["La", 0.9621, 0.7923, 0.3796], ["La", 0.5016, 0.0484, 0.6187], ["La", 0.2665, 0.4193, 0.4644], ["O", 0.4419, 0.0418, 0.2575], ["O", 0.7284, 0.4468, 0.476], ["O", 0.3667, 0.7397, 0.2552], ["O", 0.498, 0.0137, 0.7183], ["O", 0.6328, 0.305, 0.3186], ["O", 0.9255, 0.6167, 0.816], ["N", 0.2569, 0.9108, 0.3532], ["O", 0.9909, 0.5787, 0.4056], ["La", 0.6854, 0.4233, 0.8117], ["La", 0.2686, 0.0736, 0.4858], ["La", 0.5743, 0.9259, 0.2296], ["O", 0.6532, 0.9404, 0.8888], ["O", 0.7411, 0.2061, 0.8314], ["La", 0.6006, 0.517, 0.5352], ["O", 0.2873, 0.0328, 0.6409], ["O", 0.6717, 0.9615, 0.3127], ["La", 0.9196, 0.2546, 0.5769], ["O", 0.7582, 0.0563, 0.5083], ["La", 0.535, 0.058, 0.3577], ["La", 0.0625, 0.8256, 0.6263], ["O", 0.0622, 0.3115, 0.2365], ["O", 0.7871, 0.9254, 0.2184], ["O", 0.2876, 0.5265, 0.7109], ["O", 0.5293, 0.4397, 0.8744], ["La", 0.2407, 0.7088, 0.402], ["O", 0.0908, 0.9764, 0.7825], ["La", 0.8899, 0.4094, 0.3439], ["N", 0.7323, 0.6202, 0.3529], ["O", 0.3326, 0.5699, 0.3684], ["La", 0.4194, 0.7717, 0.7268], ["La", 0.4978, 0.4871, 0.7072], ["O", 0.872, 0.0719, 0.7595], ["O", 0.681, 0.2705, 0.5775], ["La", 0.9778, 0.5755, 0.5032], ["La", 0.25, 0.1378, 0.3505], ["O", 0.4517, 0.1828, 0.8098], ["O", 0.4744, 0.7659, 0.8129], ["O", 0.9513, 0.3818, 0.7152], ["O", 0.7502, 0.2179, 0.4027], ["La", 0.6467, 0.2022, 0.4902], ["La", 0.4586, 0.9678, 0.8434], ["La", 0.7149, 0.8759, 0.6266], ["N", 0.9991, 0.5039, 0.5888], ["O", 0.5644, 0.4666, 0.6244], ["O", 0.6181, 0.7506, 0.6985], ["La", 0.8906, 0.8719, 0.5106], ["N", 0.449, 0.1871, 0.4154], ["O", 0.2498, 0.8312, 0.7929], ["La", 0.9161, 0.094, 0.2849], ["O", 0.8317, 0.8419, 0.841], ["La", 0.2221, 0.5754, 0.6186], ["La", 0.2143, 0.8301, 0.27], ["O", 0.7427, 0.0983, 0.6448], ["La", 0.2429, 0.5055, 0.287], ["O", 0.6422, 0.5956, 0.7808], ["O", 0.1577, 0.2858, 0.8218], ["N", 0.1263, 0.3222, 0.622], ["O", 0.0147, 0.3319, 0.4859], ["La", 0.6013, 0.7436, 0.3797], ["O", 0.2719, 0.6366, 0.4944], ["O", 0.7385, 0.2018, 0.2334], ["La", 0.9008, 0.0745, 0.8452], ["O", 0.493, 0.8692, 0.4159], ["La", 0.1021, 0.2785, 0.7173], ["O", 0.4732, 0.8264, 0.6056], ["La", 0.5563, 0.2719, 0.2408], ["La", 0.0595, 0.6125, 0.7461], ["La", 0.8494, 0.8174, 0.7447], ["O", 0.0783, 0.0603, 0.8979], ["La", 0.7377, 0.1769, 0.7317], ["La", 0.7852, 0.4616, 0.6412], ["La", 0.5971, 0.6864, 0.8572], ["O", 0.6612, 0.3589, 0.7213], ["O", 0.1526, 0.1678, 0.4242], ["La", 0.9124, 0.1464, 0.4298], ["O", 0.1051, 0.603, 0.3051], ["O", 0.3508, 0.308, 0.2727], ["O", 0.83, 0.8877, 0.4193], ["O", 0.6546, 0.7543, 0.543], ["O", 0.4389, 0.014, 0.524], ["O", 0.3033, 0.9929, 0.8916], ["O", 0.9183, 0.6691, 0.6949], ["O", 0.3022, 0.2592, 0.704], ["O", 0.2075, 0.7414, 0.6753], ["O", 0.095, 0.0182, 0.5539], ["O", 0.0554, 0.8255, 0.4642], ["O", 0.5245, 0.5675, 0.4456], ["La", 0.6044, 0.4249, 0.3992], ["La", 0.2664, 0.2247, 0.6054], ["La", 0.3291, 0.2226, 0.8709], ["O", 0.9326, 0.9188, 0.6598], ["O", 0.0095, 0.2835, 0.3445], ["La", 0.3033, 0.0547, 0.7359], ["O", 0.8712, 0.6788, 0.5589], ["N", 0.3609, 0.315, 0.5194], ["O", 0.0411, 0.9838, 0.3116], ["La", 0.5, 0.8274, 0.5114], ["La", 0.0728, 0.8426, 0.852], ["H", 0.8364, 0.917, 0.1886], ["H", 0.8029, 0.2461, 0.2047], ["H", 0.2869, 0.2794, 0.2432], ["H", 0.0369, 0.3291, 0.2024], ["H", 0.1867, 0.3823, 0.8299], ["H", 0.6675, 0.9624, 0.9255], ["H", 0.054, 0.0226, 0.9328], ["H", 0.7426, 0.2158, 0.8689]]}, "definitions": "The barrier for holes is the channel's valence edge less the insulator's, and that for electrons is the insulator's conduction edge less the channel's. By our own rule, the glass's valence edge passes over one filled level for every 20 anions, which in oxides usually puts it 0.2 to 0.7 eV under the highest, and with nitrogen can put it further. Its conduction edge passes over up to as many empty levels that are spread over fewer than ten atoms.", "notes_on_the_results": {"why_null": "Most of this design's stacks have no gap, so charge can cross their interfaces and pin the line-up. The mean barriers are left null, as are those of each stack with no gap."}, "run_times": ["r²SCAN and HSE06 on the channel in our DFT code, 2 runs (3 to 12 atoms): 8 to 30 s each on 16 vCPUs (AMD EPYC, Intel Xeon).", "melt, quench and vibrations of the glass with PET-MAD, 6 runs (90 atoms): 1,530 to 3,086 s each on 4 vCPUs (AMD EPYC).", "r²SCAN relaxation of the glass in our DFT code, 6 runs (90 atoms): 169 to 448 s each on 16 vCPUs (AMD EPYC, Intel Xeon).", "levels of the glass in our DFT code, once with HSE06 and twice with dielectric-dependent PBE0, 6 runs (90 atoms): 265 to 980 s each on 16 vCPUs (AMD EPYC, Intel Xeon).", "melt and quench of the film with PET-MAD, 16 runs (109 atoms): 1,573 to 3,059 s each on 4 vCPUs (AMD EPYC).", "relaxation of the sheet on the film with PET-MAD and D3, 16 runs (145 atoms): 234 to 602 s each on 4 vCPUs (AMD EPYC).", "r²SCAN+rVV10 relaxation of the stack in our DFT code, 16 runs (145 atoms): 86 to 331 s each on 16 vCPUs (AMD EPYC, Intel Xeon)."]}